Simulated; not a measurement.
{"formula": "C28H18Br4CoF2N2O2", "space_group": "C2", "property": "band gap", "method": {"name": "HSE06, without phonons or spin–orbit coupling", "program": "dft", "known_error": "In our tests on 44 magnetic insulators of 3d metals, HSE06 missed the measured gap, mostly an edge of absorption, by 0.7 eV on average, and was usually too wide."}, "notes": ["The least direct gap is taken within one spin.", "Excitations within a partly filled d shell can absorb light far below this gap.", "Coordinates of k are in the reciprocal axes of the conventional cell.", "The remaining notes are on the crystal's structure and ground state.", "r²SCAN+rVV10 can choose the wrong magnetic order, or give one to a crystal that really has none."], "caution": "The crystal's structure or ground state is in some doubt; see the notes after the results.", "structure": {"cell": {"a": 14.761, "b": 9.187, "c": 11.182, "beta": 122.08}, "sites": [["N", "4c", 0.0331, 0.0093, 0.8688], ["H", "4c", 0.0159, 0.0909, 0.3322], ["H", "4c", -0.0014, 0.3899, 0.6374], ["H", "4c", 0.0465, 0.2634, 0.1173], ["H", "4c", 0.0803, 0.9306, 0.3291], ["H", "4c", 0.0854, 0.649, 0.4916], ["H", "4c", 0.1424, 0.0905, 0.8266], ["H", "4c", 0.1818, 0.6364, 0.0192], ["H", "4c", 0.2008, 0.4022, 0.1444], ["H", "4c", 0.2392, 0.5057, 0.5212], ["Co", "2a", 0, 0.9142, 0], ["C", "4c", 0.051, 0.0369, 0.2784], ["C", "4c", 0.0752, 0.4213, 0.7287], ["C", "4c", 0.0815, 0.5229, 0.8259], ["C", "4c", 0.1271, 0.2362, 0.2018], ["C", "4c", 0.1301, 0.0372, 0.9042], ["C", "4c", 0.1433, 0.1232, 0.2942], ["C", "4c", 0.1687, 0.3624, 0.7504], ["C", "4c", 0.1664, 0.6714, 0.5774], ["C", "4c", 0.1785, 0.5603, 0.9428], ["C", "4c", 0.2128, 0.3151, 0.2165], ["C", "4c", 0.1854, 0.7797, 0.6738], ["C", "4c", 0.2261, 1.0003, 0.0349], ["C", "4c", 0.228, 0.9, 0.1341], ["C", "4c", 0.247, 0.0928, 0.4053], ["O", "4c", 0.1439, 0.8422, 0.1223], ["Br", "4c", 0.044, 0.6131, 0.2026], ["Br", "4c", 0.1641, 0.2287, 0.618], ["F", "4c", 0.1009, 0.8532, 0.6599]], "relaxed_in": "r²SCAN+rVV10", "starting_structure": "a measured one from the Crystallography Open Database"}, "values": {"band_gap_eV": 2.98, "gap_type": "between opposite spins", "valence_top_at": "Γ", "conduction_bottom_at": "zone-boundary point k = (1, 0, −0.5)", "least_direct_gap_eV": 3.12, "least_direct_gap_at": "Γ"}, "ground_state": {"method": "r²SCAN+rVV10", "program": "dft", "energy_above_hull_meV_per_atom": 310, "band_gap_eV": 1.58, "magnetic_order": "ferromagnetic", "kind_of_order_is_decided_in_this_method": false}, "notes_on_the_results": {"notes": ["The valence top is in the majority spin, and the conduction bottom in the other.", "The remaining notes are on the crystal's structure and ground state.", "Its volume ends 6% smaller than in the measured structure from which it began. The calculation leaves out thermal and zero-point expansion.", "The magnetic order is undecided, since the lowest states are too close to rank with confidence. The spins lie 8.7 Å or more apart and hardly couple, so they would be paramagnetic at all but the lowest temperatures."]}, "run_times": {"this_property": ["HSE06 single point with band energies (57 atoms, 16 k-points, bands at 3 k-points, spin-polarised): 90 s on 32 vCPUs (Intel Xeon)."]}}